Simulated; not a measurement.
{"formula": "HfNi7", "space_group": "Fm-3m", "property": "plasma frequency and Fermi velocity", "method": {"name": "r²SCAN", "program": "The DFT code and BoltzTraP2 26.3.1", "known_error": "In our tests on 28 metals, its plasma frequencies missed the measured ones by 13% in the median and were mostly too high, most of all in the magnets Fe and FeSn, at 1.7 and 2.6 times the measured."}, "notes": ["BoltzTraP2 interpolated the bands from 195 irreducible k-points. The sums over the Fermi surface are at 300 K, without spin–orbit coupling. The plasma frequency is Drude's, unscreened. All electrons are taken to have one mean free path λ, which isn't calculated. Correlations that make electrons heavier are left out.", "These are the figures of the magnetic order that is given, and can change much with that order.", "The remaining notes are on the crystal's structure and ground state.", "r²SCAN can give a metal moments that are too large, or that the real one lacks, and can choose the wrong order."], "values": {"plasma_frequency_eV": 3.51, "rms_fermi_velocity_1e5_m_per_s": 2.53, "resistivity_times_mean_free_path_1e-16_ohm_m2": 12.3, "spin_polarisation_of_current_percent": 8}, "structure": {"cell": {"a": 7.192}, "sites": [["Hf", "4a", 0, 0, 0], ["Ni", "4b", 0.5, 0.5, 0.5], ["Ni", "24d", 0, 0.25, 0.25]], "relaxed_in": "r²SCAN", "starting_structure": "a calculated one from the Alexandria database"}, "ground_state": {"method": "r²SCAN", "program": "dft", "energy_above_hull_meV_per_atom": 127, "magnetic_order": "ferromagnetic"}, "notes_on_the_results": {"notes": ["The mean plasma frequency is 2.59 eV for the majority spin and 2.38 eV for the minority spin, which add in squares. In these sums the two spins have 0.10 and 0.76 states per eV and atom, with root-mean-square velocities of 5.42 and 1.82 × 10⁵ m/s. With one relaxation time, the current's spin polarisation is 8%, in favour of the majority spin."]}, "run_times": {"this_property": ["r²SCAN single point with band energies, 2 runs (8 atoms, 1,024 k-points, spin-polarised): 31 s (bands at 35 k-points) and 39 s (bands at 84 k-points) on 4 vCPUs (Intel Xeon).", "r²SCAN single point with band energies, 3 runs (8 atoms, 1,024 k-points, spin-polarised): from 14 s (bands at 195 k-points) to 34 s (bands at 320 k-points) on 16 vCPUs (Intel Xeon), summing to 80 s.", "BoltzTraP2, band interpolation and Boltzmann transport, 3 runs (8 atoms, 19 bands): from 12 s (84 irreducible k-points) to 15 s (195 irreducible k-points) on 4 vCPUs (AMD EPYC), summing to 42 s.", "Together these used 29 vCPU-minutes."]}}